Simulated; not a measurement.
{"formula": "Nb3Au", "space_group": "P4/mmm", "property": "plasma frequency and Fermi velocity", "method": {"name": "r²SCAN", "program": "The DFT code and BoltzTraP2 26.3.1", "known_error": "In our tests on 28 metals, its plasma frequencies missed the measured ones by 13% in the median and were mostly too high, most of all in the magnets Fe and FeSn, at 1.7 and 2.6 times the measured."}, "notes": ["BoltzTraP2 interpolated the bands from 256 irreducible k-points. The sums over the Fermi surface are at 300 K, without spin–orbit coupling. The plasma frequency is Drude's, unscreened. All electrons are taken to have one mean free path λ, which isn't calculated. Correlations that make electrons heavier are left out."], "structure": {"cell": {"a": 3.38, "c": 6.242}, "sites": [["Nb", "1a", 0, 0, 0], ["Nb", "2h", 0.5, 0.5, 0.2383], ["Au", "1b", 0, 0, 0.5]], "relaxed_in": "r²SCAN", "starting_structure": "a calculated one from the Alexandria database"}, "values": {"plasma_frequency_eV": 5.12, "rms_fermi_velocity_1e5_m_per_s": 4.67, "resistivity_times_mean_free_path_1e-16_ohm_m2": 9.24, "lowest_plasma_frequency_eV": 4.93, "highest_plasma_frequency_eV": 5.48, "resistivity_times_mean_free_path_along_best_axis_1e-16_ohm_m2": 8.29, "resistivity_times_mean_free_path_along_worst_axis_1e-16_ohm_m2": 9.8}, "ground_state": {"method": "r²SCAN", "program": "dft", "energy_above_hull_meV_per_atom": 45, "magnetic_order": "none"}, "notes_on_the_results": {"notes": ["The plasma frequency is 4.93 eV in the ab plane and 5.48 along c, with a root mean square of 5.12. On their own k-mesh, these sums have 0.82 states per eV and atom at the Fermi level.", "The resistivity times λ is 9.80 × 10⁻¹⁶ Ω m² in the ab plane and 8.29 along c, with a harmonic mean of 9.24.", "The remaining notes are on the crystal's structure and ground state.", "Another structure of this formula, a measured one (COD 1510254) in space group Pm-3n, lies 39 meV per atom below the crystal."]}, "run_times": {"this_property": ["r²SCAN single point with band energies, 3 runs (4 atoms, 576 k-points): from 8 s (bands at 108 k-points) to 23 s (bands at 320 k-points) on 4 vCPUs (Intel Xeon), summing to 49 s.", "BoltzTraP2, band interpolation and Boltzmann transport, 2 runs (4 atoms, 6 bands): 6 s (108 irreducible k-points) and 7 s (256 irreducible k-points) on 4 vCPUs (AMD EPYC).", "Together these used 4.1 vCPU-minutes."]}}